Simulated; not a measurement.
{"defect": "a dangling bond on Ge, backed by three O", "passivant": "H", "place": "2.0 Å into the amorphous GeO₂ from interface 2, Ge(110) under GeO₂", "stack": "GeO₂ on Ge(110)", "series": ["one dangling bond's passivants (at H100, a dangling bond on Ge, backed by three O) in a stack of GeO₂ on Ge(110), by the passivant", "H on the dangling bonds in a stack of GeO₂ on Ge(110)"], "model": "The clean cell has 202 atoms and is 11.4 × 12.0 Å in the plane. It repeats 16 Å of Ge and 12 Å of amorphous GeO₂, with no vacuum. In the plane the Ge has r²SCAN's lattice constant (a = 5.677 Å). The film is one small, fully bonded network of about 3.7 g/cm³, which stands in for the glass. The channel's atoms with one, two and three bonds to O number 10, 0 and 1 at interface 1, and 10, 0 and 1 at interface 2. The cell is one of 48 networks that were annealed by switching bonds under a model of springs, with four H atoms on chosen sorts of site. The learned potential PET-MAD relaxed the lowest, and r²SCAN chose among eight for a low energy, a clean gap, a small field in the channel and a usual density. The cell was aged until 47 anneals and pushes with PET-MAD proposed nothing that r²SCAN put 0.01 eV lower. r²SCAN then relaxed its atoms and its period. A real interface has many local structures, and this is only one.", "method": "Plane-wave PAW DFT in our DFT code, with waves that fade out about a cutoff of 510 eV and end at 561, the one k-point (¼, ¼, ¼) and 0.01 eV of Gaussian smearing. The meta-GGA r²SCAN and the screened hybrid HSE06 each relaxed all the atoms, at a fixed lattice. The learned potential PET-MAD, which knows no charge, relaxed 12 starts of the bare defect and 13 with the passivant, and proposed their forms. Rough neutral single points, and then the relaxed states' orbitals, suggested which charges could be stable with the Fermi level between about -1.6 and 1.8 eV on HSE06's scale below. No charge past ±4 was tried, nor past ±2 in a cell that differs from the clean one only by an O atom or an added H. r²SCAN relaxed the likeliest forms, and any that were built by rule, with the charge +3, +2, +1, 0 or −1 when bare and 0 with the passivant. In each charge that the passivated one held, it also relaxed any new form among the lowest two that another learned potential found from those forms and 32 or more distortions. HSE06 relaxed the lowest of them, and further starts. Each charge's lowest state was then solved again with a free spin and a search for lower electronic states. A charge counts only if it stays at the defect, and its periodic images are removed by this study's own solution of Komsa and Pasquarello's model for layered dielectrics. The single points are only of the charges that HSE06 holds. So small a cell can't show a shallow level. A layer's band edges are calculated apart, in the same functional on a k-mesh, and lined up by the potential at its inner atoms. They are the bulk material's, and lack a thin layer's confinement, though a monolayer's are those of the lone sheet. A crystal's have r²SCAN's shift from spin–orbit coupling, which nothing else has, and a glass's lie in the tails of its bands. No energy has vibrations or temperature.", "known_errors": "Against 10 measured activation energies of H₂'s reaction with dangling bonds and of the H's loss, with zero-point terms, HSE06 was 0.35 eV off on average (16% of their size). That missed our marks, but beat predicting no change between like cases. The others' mean misses were: HISS 0.36 eV (17%), r²SCAN 0.39 eV (18%). At the Si and Ge of a channel, its barriers counted from H₂ in the gas were on average 0.33 eV too low (21%), and its energies to free an H atom 0.48 eV too high (18%). Some of the measured barriers count from H₂ dissolved in the oxide, which could move that first error by 0.1 eV (6%) either way. Those are all in Si, SiGe, SiC or SiO₂, and no other material's, passivant's or step's energy was checked. r²SCAN's anharmonic X–H stretches were on average 2.6% from 12 measured ones, some of them on free surfaces. That failed our check, as it did no better between like cases than predicting no change. Against 10 measured levels of dangling bonds at Si and SiC under SiO₂, HSE06 was 0.58 eV off on average (28% of the gap). That failed our check, as it did no better between like cases than predicting no change. On Si its +1/0 levels were on average 0.31 eV too low (28%), and its 0/−1 levels 0.13 eV too high (12%). On SiC those of a C adatom over a second-layer C, which may not be the measured centre, were 2.01 eV too high (62%). Against 46 measured levels of main-group defects in bulk crystals, placed in the middle of such stacks' channels, HSE06 gave a value for 43, and was 0.13 eV off on average (7% of the gap). That missed our marks, but beat predicting no change between like cases. Against 24 measured levels of transition metals placed likewise, HSE06 was 0.18 eV off on average (13% of the gap). That passed our check. Against 9 measured levels in insulators, which are less surely assigned, HSE06 gave a value for 7, and was 0.54 eV off on average (8% of the insulator's calculated gap), mostly too low. That missed our marks, but beat predicting no change between like cases. Against 36 measured valence offsets at insulators, HSE06 was 0.73 eV off on average (36% of their size), mostly too low. That missed our marks, but beat predicting no change between like cases. HSE06's isotropic hyperfine couplings were a median of 22% from 9 measured ones. That missed our marks, but beat predicting no change between like cases. This stack's HSE06 barrier for holes from Ge into amorphous GeO₂, as a mean over its interfaces, is 0.70 eV (17%) under the median of 3 laboratories' measurements, which span 0.9 eV. A 4×4 k-mesh moved r²SCAN's formation energies of seven defects by up to 0.03 eV (about 1%) in a stack on Si that is 12 Å wide, and a Si vacancy's by 0.18 eV (about 5%) in one of 11 Å. The search for forms had one round unless the method says two, and it can miss a lower one, above all in a glass. After one round, a harder search put some charge over 0.1 eV lower in r²SCAN in 18 of 70 random defects, by 0.55 eV on average (19% of those formation energies) and up to 1.3. After two, a third round did so in 8 of 50 others, by 0.47 eV on average (23% of those formation energies) and up to 1.0. A state with fewer than two unpaired electrons had our DFT code's light search for lower electronic states, and its standard one lowered none of 180 such states. In 139 defects, VASP's r²SCAN levels on the same structures differed by 0.02 eV on average (0.8% of the first layer's HSE06 gap). In 73 cases drawn at random, a wider search from another seed found a passivated form over 0.1 eV lower in r²SCAN for 21, by up to 3.44 eV (74% of its binding energy). In 69 cases, VASP's r²SCAN binding energy on the same structures differed by 0.03 eV on average (0.5%).", "notes": ["The passivated site is the clean stack's own, which was built round this H.", "In each charge the search preferred forms in which the passivant stays as a cap on that atom. One with other bonds can be lower.", "The lone interstitial: In HSE06's charge +1 it brings the new bond O188–H203. In HSE06's charge −1 it brings the new bonds Ge115–O141 and O188–H203. In HSE06's charge 0 and −1 the defect's rebonding has left Ge10 short of a bond, about 7 Å away and 0.9 Å into the Ge from interface 2, Ge(110) under GeO₂. In charge 0 an unpaired electron is centred there. A carrier on such an atom counts as staying at the defect, but the place given and the model of the images don't follow it there. ", "Bare: The defect may have further levels in its own layer's wider gap, since a charge whose orbital lies in the bands of Ge can't be kept on it here.", "Bare: At a level outside the gap of Ge, one of the two charges would in time give its carrier to those bands. It stays at the defect here, since this thin cell's gap is wider or its own atoms hold it.", "With the passivant: No other charge was run, as no form had an orbital at the defect that could take one in that range. This cell can't show a shallow level.", "With the passivant: The defect may have further levels in its own layer's wider gap, since a charge whose orbital lies in the bands of Ge can't be kept on it here."], "conventions": "Edges, levels and orbitals count from each functional's own valence edge of Ge, where that layer comes nearest to the bare defect, though a lone interstitial inside that layer counts from the edge at its own place. A built-in field makes that edge vary with depth, which moves any energy that changes the charge. A binding energy is what it takes to remove the passivant, and a reaction energy is negative where passivation gives energy off. An energy at an edge or at mid-gap has the Fermi level there in Ge, and each defect in its lowest held charge. Atoms keep their numbers in the clean stack, added ones follow those, and z runs across the layers. Each near atom is at its periodic image nearest the defect, so a bond may cross the cell's edge. An IAO charge is an atom's charge in our DFT code's intrinsic atomic orbitals.", "band_edges_eV": {"HSE06": {"Ge": {"valence": 0.0, "conduction": 0.67}, "amorphous GeO₂": {"valence": -3.37, "conduction": 1.81}}, "HISS": {"Ge": {"valence": 0.0, "conduction": 0.93}, "amorphous GeO₂": {"valence": -3.88, "conduction": 2.4}}, "TASK": {"Ge": {"valence": 0.0, "conduction": 0.73}, "amorphous GeO₂": {"valence": -2.95, "conduction": 2.28}}, "r²SCAN": {"Ge": {"valence": 0.0, "conduction": 0.26}, "amorphous GeO₂": {"valence": -2.71, "conduction": 1.23}}, "G₀W₀ from HSE06, in the bulk crystal, on HSE06's scale, with no like correction to the defect's levels": {"known_error": "G₀W₀'s edges aren't shown to be better than the hybrids'.", "Ge": {"valence": -0.51, "conduction": 0.27}}}, "binding_energy_eV": {"against a free H atom": {"with both in charge 0": {"HSE06": 3.43, "HISS": 3.59, "r²SCAN": 3.4}, "at the valence edge": {"HSE06": 3.43, "HISS": 3.59, "r²SCAN": 3.4}, "at mid-gap": {"HSE06": 3.43, "HISS": 3.59, "r²SCAN": 3.4}, "at the conduction edge": {"HSE06": 3.34, "HISS": 3.5, "r²SCAN": 3.4}}, "against interstitial H, as found at one place 5.6 Å into the amorphous GeO₂": {"at the valence edge, where HSE06 gives that the charge +1": {"HSE06": 1.17, "r²SCAN": 1.32}, "at mid-gap, where HSE06 gives that the charge +1": {"HSE06": 1.5, "r²SCAN": 1.45}, "at the conduction edge, where HSE06 gives that the charge −1": {"HSE06": 1.6, "r²SCAN": 1.58}}}, "reaction_energy_at_mid-gap_eV": {"exchanging atoms with H₂ molecules": {"HSE06": -1.16, "HISS": -1.33, "r²SCAN": -1.07}}, "effect on the gap of Ge": {"bare, it has a deep level in the gap; with the passivant, it is neutral across the gap": ["HSE06", "HISS"], "bare, it is neutral across the gap; with the passivant, it is neutral across the gap": ["r²SCAN"]}, "lowest_held_charges_as_the_Fermi_level_rises_through_that_gap": {"bare": {"HSE06": ["0", "−1"], "HISS": ["+1", "0", "−1"], "TASK": ["0", "−1"], "r²SCAN": ["0"]}, "passivated": {"HSE06": ["0"], "HISS": ["0"], "r²SCAN": ["0"]}}, "charge_transition_levels_eV": {"bare": {"+1/0": {"HSE06": -0.03, "HISS": 0.01, "TASK": -0.35, "r²SCAN": -0.31}, "0/−1": {"HSE06": 0.58, "HISS": 0.83, "TASK": 0.55, "r²SCAN": 0.32}}, "passivated": "No deep level was found."}, "agreement_of_the_functionals": {"spread_of_the_binding_energy_at_mid-gap": "0.19 eV, or 6% of HSE06's binding energy", "all_give_the_reaction_with_the_elements_one_sign": true, "all_give_one_effect_on_the_gap": false}, "bare_at_mid-gap_in_HSE06": [{"charge": "0", "net_spin_moment_mu_B": 1, "atoms": [{"atom": "Ge99", "bonds_angstrom": {"O156": 1.751, "O146": 1.779, "O167": 1.786}, "bond_angles_degrees": [102.8, 104.8, 109.3], "iao_charge": 1.22, "iao_charge_in_the_clean_stack": 1.36}], "largest_move_of_a_host_atom_angstrom": {"within 5 Å": 0.12, "beyond": 0.06}, "hirshfeld_spins": {"Ge99": 0.53, "O146": 0.13, "O167": 0.1, "O156": 0.08}, "hyperfine_couplings_MHz": [{"atom": "Ge99", "isotope": "Ge-73", "isotropic": -604.7, "principal_values": [-647.5, -583.6, -582.8]}, {"atom": "O146", "isotope": "O-17", "isotropic": -58.8, "principal_values": [-105.6, -35.9, -34.7]}, {"atom": "O156", "isotope": "O-17", "isotropic": -69.8, "principal_values": [-99.5, -55.0, -54.7]}, {"atom": "O167", "isotope": "O-17", "isotropic": -23.8, "principal_values": [-62.6, -5.1, -3.9]}], "localised_orbitals": [{"eV": 1.13, "spin": "down", "filling": 0.0, "share_on_the_near_atoms": 0.63, "largest_shares": {"Ge99": 0.3, "O146": 0.08, "O167": 0.06, "O156": 0.06}}], "included_correction_for_periodic_images_eV": 0.0}], "passivated_in_HSE06": [{"charge": "0", "net_spin_moment_mu_B": 0, "atoms": [{"atom": "Ge99", "bonds_angstrom": {"H100": 1.506, "O156": 1.738, "O146": 1.759, "O167": 1.766}, "bond_angles_degrees": [103.5, 107.0, 109.7, 110.0, 112.1, 114.2], "iao_charge": 1.36, "iao_charge_in_the_clean_stack": 1.36}, {"atom": "H100", "bonds_angstrom": {"Ge99": 1.506}, "iao_charge": -0.08, "iao_charge_in_the_clean_stack": -0.08}], "distances_across_the_defect_angstrom": {"Ge99–H100": 1.51}, "largest_move_of_a_host_atom_angstrom": {"within 5 Å": 0.01, "beyond": 0.0}, "included_correction_for_periodic_images_eV": 0.0, "near_atoms_angstrom": {"Ge99": [0.74, -0.04, 0.15], "H100": [-0.74, 0.04, -0.15], "O146": [1.66, 0.55, -1.22], "O156": [1.22, 0.8, 1.59], "O167": [1.26, -1.7, 0.45], "O202": [-1.35, -1.97, 1.42], "O163": [-1.5, 2.13, 1.16], "Ge109": [0.03, -2.87, 0.86], "O197": [-1.84, 1.7, -1.66], "Ge122": [1.51, -0.1, -2.84], "Ge116": [-1.66, 2.9, -0.4], "O191": [-0.05, 0.3, -3.5], "Ge6": [2.12, 0.27, 3.04], "O176": [-0.16, 3.71, -0.8], "O155": [1.57, -1.84, -2.97], "Ge104": [-1.39, 1.39, -3.31], "O170": [-0.27, -3.81, -0.59], "Ge8": [-2.3, -1.82, 2.92], "O201": [3.83, -1.49, -1.52]}}], "hydrogen's_vibrations_in_r²SCAN": {"charge": "0", "stretches_with_only_that_bond's_atoms_moving_per_cm": [{"bond": "Ge99–H100", "length_angstrom": 1.505, "with_H": {"harmonic": 2255, "anharmonic_fundamental": 2190}, "with_D": {"harmonic": 1606, "anharmonic_fundamental": 1573}}], "harmonic_modes_of_its_H_with_all_other_atoms_held_per_cm": [697, 753, 2242], "their_zero_point_energy_eV": {"H": 0.229, "D": 0.162}}, "run_times": ["r²SCAN relaxation in our DFT code, 40 runs (201 to 203 atoms): 109 to 1,544 s each on 16 vCPUs (AMD EPYC, AMD EPYC 9755, AMD EPYC 9R45, Intel Xeon, Intel Xeon 6975P-C, Intel Xeon Platinum 8259CL, Intel Xeon Platinum 8375C).", "search of the defect's forms with the learned potential PET-MAD, 4 runs (201 to 203 atoms): 153 to 540 s each on 16 vCPUs (AMD EPYC, Intel Xeon).", "r²SCAN single point with a search for lower states in our DFT code, 9 runs (201 to 203 atoms): 102 to 512 s each on 32 vCPUs (AMD EPYC, Intel Xeon).", "r²SCAN rough single points on the proposed forms in our DFT code, 11 runs (201 to 203 atoms): 93 to 333 s each on 16 vCPUs (AMD EPYC, Intel Xeon, Intel Xeon 6975P-C).", "HSE06 relaxation in our DFT code, 8 runs (201 to 203 atoms): 245 to 1,324 s each on 32 vCPUs (AMD EPYC, AMD EPYC 9755, Intel Xeon).", "HSE06 single point with a search for lower states in our DFT code (202 atoms): 50 s on one H200.", "HSE06 single point with a search for lower states in our DFT code, 4 runs (201 to 202 atoms): 961 to 3,496 s each on 32 vCPUs (AMD EPYC, Intel Xeon).", "HISS single point with a search for lower states in our DFT code, 3 runs (201 atoms): 786 to 2,160 s each on 32 vCPUs (AMD EPYC, Intel Xeon).", "HISS single point with a search for lower states in our DFT code (202 atoms): 68 s on one H200.", "TASK single point with a search for lower states in our DFT code, 4 runs (201 to 202 atoms): 105 to 577 s each on 32 vCPUs (AMD EPYC, AMD EPYC 9755, Intel Xeon).", "relaxations with a learned potential, and not DFT, 7 runs (202 to 203 atoms): 6 to 15 s each on one shared H100.", "HISS single point with a search for lower states in our DFT code (202 atoms): 59 s on one H100.", "r²SCAN displacements of hydrogen in our DFT code (202 atoms): 1,416 s on 16 vCPUs (Intel Xeon).", "r²SCAN relaxation in our DFT code, 3 runs (202 to 203 atoms): 13 to 20 s each on one H100.", "HSE06 relaxation in our DFT code, 2 runs (203 atoms): 19 to 20 s each on one H100.", "HSE06 single point with a search for lower states in our DFT code, 3 runs (203 atoms): 46 to 49 s each on one H100."]}